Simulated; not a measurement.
{"formula": "C9H11MnN9O2", "space_group": "C2/c", "property": "Bader charges", "method": {"name": "r²SCAN+rVV10, with Bader's analysis of the density", "program": "our DFT code", "known_error": "In our tests on over 100 crystals, our DFT code's and VASP's mean charges of an element differed by 0.01 e in the median, and by about 0.3 e at most, in perchlorates, where our DFT code's match a calculation with all the electrons."}, "notes": ["Sites are numbered by element in the order of the structure's list, and are given only where an element's atoms differ by 0.05 e or more.", "A Bader charge is not an oxidation state: in a salt it's usually smaller, and in an alloy it also counts how the atoms share the space.", "Our own script averages the atoms' charges, and gives any maximum of the density on a bond between two like atoms of a non-metal or metalloid to those atoms.", "The remaining notes are on the crystal's structure and ground state.", "r²SCAN makes azides too stable beside N₂. So an azide can seem stable though the real one would release energy by giving off N₂.", "Without a U, the gap in r²SCAN+rVV10 of a compound with moments on an open d shell can be several times too narrow.", "r²SCAN+rVV10 can choose the wrong magnetic order, or give one to a crystal that really has none."], "caution": "The crystal's structure or ground state is in some doubt; see the notes after the results.", "structure": {"cell": {"a": 17.115, "b": 11.692, "c": 6.374, "beta": 106.22}, "sites": [["Mn", "4e", 0, 0.0697, 0.25], ["C", "4e", 0, 0.5015, 0.25], ["C", "8f", 0.0679, 0.323, 0.2527], ["C", "8f", 0.0706, 0.442, 0.2567], ["C", "8f", 0.1386, 0.2533, 0.2446], ["C", "8f", 0.2174, 0.3079, 0.2494], ["O", "8f", 0.1855, 0.0766, 0.2037], ["N", "4e", 0, 0.2654, 0.25], ["N", "8f", 0.0619, 0.0783, 0.6154], ["N", "8f", 0.0796, 0.1725, 0.6913], ["N", "8f", 0.0968, 0.2628, 0.7592], ["N", "8f", 0.123, 0.1457, 0.2235], ["H", "4e", 0, 0.5939, 0.25], ["H", "8f", 0.126, 0.4877, 0.2604], ["H", "8f", 0.1557, 0.0031, 0.1712], ["H", "8f", 0.21, 0.3607, 0.1034], ["H", "8f", 0.2375, 0.3637, 0.3922], ["H", "8f", 0.2363, 0.2559, 0.7475]], "relaxed_in": "r²SCAN+rVV10", "starting_structure": "a measured one from the Crystallography Open Database"}, "values": {"mean_charges_e": {"Mn": 1.52, "C": 0.26, "O": -0.76, "N": -0.48, "H": 0.17}, "charges_of_unlike_sites_e": {"C1": -0.01, "C2": 0.57, "C3": -0.02, "C4": 0.68, "C5": -0.04, "N1": -1.35, "N2": -0.5, "N3": -0.22, "N4": -0.06, "N5": -0.69, "H1": 0.14, "H2": 0.08, "H3": 0.61, "H4": 0.07, "H5": 0.05, "H6": 0.09}, "mean_basin_volumes_Å3": {"Mn": 10.3, "C": 9.1, "O": 17.3, "N": 12.7, "H": 5.6}}, "ground_state": {"method": "r²SCAN+rVV10", "program": "our DFT code", "energy_above_hull_meV_per_atom": 364, "magnetic_order": "ferromagnetic", "kind_of_order_is_decided_in_this_method": false}, "notes_on_the_results": {"notes": ["The remaining notes are on the crystal's structure and ground state.", "The magnetic order is undecided, since the lowest states are too close to rank with confidence."]}, "run_times": {"this_property": ["Our DFT code, r²SCAN+rVV10 single point with Bader charges (64 atoms, 72 k-points, spin-polarised): 87 s on 16 vCPUs (AMD EPYC)."]}}